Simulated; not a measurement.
{"formula": "Ti4Ru3Ga", "space_group": "P4/mmm", "property": "plasma frequency and Fermi velocity", "method": {"name": "r²SCAN", "program": "The DFT code and BoltzTraP2 26.3.1", "known_error": "In our tests on 28 metals, its plasma frequencies missed the measured ones by 13% in the median and were mostly too high, most of all in the magnets Fe and FeSn, at 1.7 and 2.6 times the measured."}, "notes": ["BoltzTraP2 interpolated the bands from 7440 irreducible k-points. The sums over the Fermi surface are at 300 K, without spin–orbit coupling. The plasma frequency is Drude's, unscreened. All electrons are taken to have one mean free path λ, which isn't calculated. Correlations that make electrons heavier are left out."], "structure": {"cell": {"a": 3.092, "c": 12.266}, "sites": [["Ti", "2g", 0, 0, 0.1229], ["Ti", "2g", 0, 0, 0.3681], ["Ru", "1c", 0.5, 0.5, 0], ["Ru", "2h", 0.5, 0.5, 0.2488], ["Ga", "1d", 0.5, 0.5, 0.5]], "relaxed_in": "r²SCAN", "starting_structure": "a calculated one from the Alexandria database"}, "values": {"plasma_frequency_eV": 2.78, "rms_fermi_velocity_1e5_m_per_s": 2.98, "resistivity_times_mean_free_path_1e-16_ohm_m2": 20.7, "lowest_plasma_frequency_eV": 2.24, "highest_plasma_frequency_eV": 3.02, "resistivity_times_mean_free_path_along_best_axis_1e-16_ohm_m2": 17.8, "resistivity_times_mean_free_path_along_worst_axis_1e-16_ohm_m2": 30.8}, "ground_state": {"method": "r²SCAN", "program": "dft", "energy_above_hull_meV_per_atom": 46, "magnetic_order": "none"}, "notes_on_the_results": {"notes": ["The plasma frequency is 3.02 eV in the ab plane and 2.24 along c, with a root mean square of 2.78. On their own k-mesh, these sums have 0.49 states per eV and atom at the Fermi level.", "The resistivity times λ is 17.8 × 10⁻¹⁶ Ω m² in the ab plane and 30.8 along c, with a harmonic mean of 20.7."]}, "run_times": {"this_property": ["r²SCAN single point with band energies, 2 runs (8 atoms, 392 k-points): 13 s (bands at 84 k-points) and 18 s (bands at 180 k-points) on 4 vCPUs (AMD EPYC).", "r²SCAN single point with band energies, 14 runs (8 atoms, 392 k-points): from 7 s (bands at 320 k-points) to 23 s (bands at 1,488 k-points) on 16 vCPUs (AMD EPYC), summing to 3.8 min.", "BoltzTraP2, band interpolation and Boltzmann transport, 5 runs (8 atoms): from 5 s (7 bands, 84 irreducible k-points) to 61 s (8 bands, 2,783 irreducible k-points) on 4 vCPUs (AMD EPYC), summing to 88 s.", "BoltzTraP2, band interpolation and Boltzmann transport (8 atoms, 8 bands, 7,440 irreducible k-points): 3.9 min on 32 vCPUs (AMD EPYC).", "Together these used 3.2 vCPU-hours."]}}